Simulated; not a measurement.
{"formula": "Ag2SnGeS4", "space_group": "Pmn2_1", "property": "point defect", "of": {"defect": "Ag vacancy"}, "method": {"name": "HSE06 supercell at one k-point, with the atoms held where r²SCAN left them after a search in PBEsol, and corrected for its size", "program": "VASP 6.6.1, with our DFT code for the band gap and the permittivities, and pydefect 0.10.1 for the correction"}, "notes": ["Charges from +1 to −1 were calculated, in a supercell of 64 atoms whose images lie 12.5 Å apart. There, at one mean-value k-point, away from Γ, VASP relaxed eight defect structures with PBEsol, and then, with r²SCAN, the best at each charge that the defect held. A relaxation stops, often at its first step in the second functional, once it is predicted to gain under 4 meV more in the first or 8 meV in the second, and that gain is counted. One that runs out of steps may have up to 50 meV left. The size correction (after Kumagai and Oba) uses a static permittivity of 10 to 25 by axis.", "A shallow level's depth isn't the hybrid's own, since the model takes its mass and permittivity from the study in r²SCAN.", "The remaining notes are on the crystal's structure and ground state.", "r²SCAN puts Cu's and Ag's filled d levels too high, so such a compound's gap is typically 0.6 to 1.1 eV too narrow, and can close."], "caution": "Some of these results are doubtful; see the notes after them.", "values": {"host_band_gap_eV": 2.19, "stable_charges": [0, -1], "transition_levels": [{"charges": "0/-1", "above_valence_band_eV": 0.03, "below_conduction_band_eV": 2.16, "kind": "shallow acceptor"}]}, "structure": {"cell": {"a": 9.177, "b": 6.549, "c": 6.229}, "sites": [["Ag", "4b", 0.2464, 0.2007, 0], ["Sn", "2a", 0, 0.7357, 0.0324], ["Ge", "2a", 0, 0.3385, 0.4964], ["S", "2a", 0, 0.347, 0.1324], ["S", "2a", 0, 0.663, 0.6123], ["S", "4b", 0.2037, 0.1863, 0.5945]], "relaxed_in": "r²SCAN", "starting_structure": "a calculated one from the Alexandria database"}, "ground_state": {"method": "r²SCAN", "program": "our DFT code", "energy_above_hull_meV_per_atom": 11, "magnetic_order": "none"}, "notes_on_the_results": {"notes": ["VASP then ran HSE06 on two of the defect's structures and on the perfect cell, with the atoms held. Those are the states that were stable in r²SCAN or might become so, and the hybrid hasn't tested any other charge. The valence-band top is the perfect cell's highest level, moved by r²SCAN's step from its k-point to the true top, and the gap of 2.2 eV is HSE06's by our DFT code. These values leave out spin–orbit coupling, which narrows the ground state's gap by 0.02 eV.", "As the Fermi level rises through the gap, the defect's charge goes from 0 to −1. (0/−1) is shallow: no deeper state of its hole was found, and a hydrogen-like model with a calculated band mass of 0.5 free-electron masses binds it by roughly 0.034 eV. No positive state was found to be stable in the gap.", "Counting from the valence-band top, the study from r²SCAN's energies, in the same gap, has (0/−1) shallow, about 0.034 eV from the valence-band top by a hydrogen-like model.", "At a charge of −1, its 4 nearest S (at first 2.56 to 2.64 Å away) move about 0.05 Å inwards.", "In HSE06 some of the charge is in a band at a charge of 0, so that state is left out.", "These further numbers aren't settled. A state at a charge of 0 isn't counted, since some of the charge is in a band. If it is counted, then by HSE06's own states, at 0 and −1, (0/−1) lies 0.04 eV inside the valence band. The energy of so spread a hole depends on the cell. At its one k-point, the perfect crystal's highest filled level lies 0.30 eV below the valence-band top, and the hole gains up to 0.09 eV by exchange with itself."], "on_the_method": {"known_error": "This sort of defect wasn't checked systematically, but donors' levels deeper than 0.1 eV were 0.3 eV from measured ones on average, and anion vacancies' 0.5 eV."}}, "run_times": {"this_property": ["Our DFT code, r²SCAN single point (16 atoms, 24 k-points): 12 s on 4 vCPUs (AMD EPYC).", "Our DFT code, HSE06 single point with band energies (16 atoms, 24 k-points, bands at 9 k-points): 3.4 min on 16 vCPUs (AMD EPYC).", "Our DFT code, r²SCAN single point with band energies (16 atoms, 64 k-points, bands at 4 k-points): 21 s on 4 vCPUs (Intel Xeon).", "Our DFT code, r²SCAN DFPT Γ-point phonons, permittivity and Born charges with their ground state (16 atoms, 36 k-points, 567-point k-mesh for the density and further k-points of its own for the field's response): 5.6 min on 16 vCPUs (AMD EPYC).", "pydefect, finite-size charge corrections, 8 runs: 1 to 3 s each on 4 vCPUs (AMD EPYC), summing to 17 s.", "Its runs, timed or not, include those on the perfect crystal, and the semilocal search for the defect's structures."]}}